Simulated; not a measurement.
{"formula": "Ni5P6TeO24", "space_group": "R3", "property": "Bader charges", "method": {"name": "r²SCAN+U (U = 2.4 eV on Ni), with Bader's analysis of the density", "program": "our DFT code", "known_error": "In our tests on over 100 crystals, our DFT code's and VASP's mean charges of an element differed by 0.01 e in the median, and by about 0.3 e at most, in perchlorates, where our DFT code's match a calculation with all the electrons."}, "notes": ["Sites are numbered by element in the order of the structure's list, and are given only where an element's atoms differ by 0.05 e or more.", "A Bader charge is not an oxidation state: in a salt it's usually smaller, and in an alloy it also counts how the atoms share the space.", "Our own script averages the atoms' charges, and gives any maximum of the density on a bond between two like atoms of a non-metal or metalloid to those atoms.", "The values leave out spin–orbit coupling.", "The remaining notes are on the crystal's structure and ground state.", "In our tests on oxides of divalent Mn or Ni, the gap in r²SCAN with a U was mostly too narrow, by up to 1.8 eV.", "r²SCAN+U can choose the wrong magnetic order, or give one to a crystal that really has none."], "caution": "The crystal's structure or ground state is in some doubt; see the notes after the results.", "values": {"mean_charges_e": {"Ni": 1.51, "P": 3.88, "Te": 3.57, "O": -1.43}, "charges_of_unlike_sites_e": {"Ni1": 1.46, "Ni2": 1.5, "Ni3": 1.52, "Ni4": 1.48, "Ni5": 1.59, "O1": -1.44, "O2": -1.45, "O3": -1.4, "O4": -1.39, "O5": -1.41, "O6": -1.47, "O7": -1.44, "O8": -1.47}, "mean_basin_volumes_Å3": {"Ni": 8.9, "P": 2.9, "Te": 8.5, "O": 14.7}}, "structure": {"cell": {"a": 8.508, "c": 20.434}, "sites": [["Ni", "3a", 0, 0, 0], ["Ni", "3a", 0, 0, 0.1351], ["Ni", "3a", 0, 0, 0.3556], ["Ni", "3a", 0, 0, 0.496], ["Ni", "3a", 0, 0, 0.6374], ["P", "9b", 0.008, 0.7122, 0.2437], ["P", "9b", 0.0395, 0.3688, 0.4093], ["Te", "3a", 0, 0, 0.8526], ["O", "9b", 0.0086, 0.8006, 0.1804], ["O", "9b", -0.0076, 0.7973, 0.3051], ["O", "9b", -0.0024, 0.8273, 0.5711], ["O", "9b", 0.0166, 0.8404, 0.917], ["O", "9b", 0.1336, 0.4763, 0.4758], ["O", "9b", 0.1537, 0.4929, 0.0915], ["O", "9b", 0.169, 0.4569, 0.3537], ["O", "9b", 0.1756, 0.47, 0.7329]], "relaxed_in": "r²SCAN+U (U = 2.4 eV on Ni)", "starting_structure": "a calculated one from the Alexandria database"}, "ground_state": {"method": "r²SCAN+U", "program": "our DFT code", "energy_above_hull_meV_per_atom": 111, "magnetic_order": "antiferromagnetic"}, "notes_on_the_results": {"notes": ["The remaining notes are on the crystal's structure and ground state.", "The ground state's band edges weren't searched for again with spin–orbit coupling, so its gap with that may be too wide."]}, "run_times": {"this_property": ["Our DFT code, r²SCAN+U single point with Bader charges (72 atoms, 108 k-points, spin-polarised): 5.6 min on 16 vCPUs (AMD EPYC)."]}}